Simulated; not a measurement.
{"formula": "Rb3LiCa2F9", "space_group": "P-3m1", "property": "magnetic ground state among collinear orders", "method": {"name": "r²SCAN", "program": "dft", "known_error": "On oxides and halides that come out as metals without a U in our tests, it told rightly whether a magnet has a net moment or is an antiferromagnet in 25 of 44, and gave moments to 32 of 38 that have no magnetic order. Its competing phases and elements may have used any of our builds. Put on one zero, their energies agreed within 0.13 meV per atom in nine of ten, but about one magnetic run in fifty ended in another state."}, "notes": ["The moments are spins alone, and a site's is that within a sphere whose radius is about 0.4 of its atom's shortest bond.", "A label such as F2 counts that element's sites, in the structure's order.", "r²SCAN can give a metal moments that are too large, or that the real one lacks, and can choose the wrong order."], "caution": "Some of these results are doubtful; see the notes after them.", "structure": {"cell": {"a": 6.102, "c": 7.53}, "sites": [["Rb", "1a", 0, 0, 0], ["Rb", "2d", "1/3", "2/3", 0.3405], ["Li", "1b", 0, 0, 0.5], ["Ca", "2d", "1/3", "2/3", 0.8233], ["F", "3e", 0.5, 0, 0], ["F", "6i", 0.159, 0.841, 0.6554]], "relaxed_in": "r²SCAN", "starting_structure": "a calculated one from the Alexandria database"}, "values": {"magnetic_order": "ferromagnetic", "kind_of_order_is_decided_in_this_method": false, "net_moment_μB_per_formula_unit": 1.0, "magnetisation_T": 0.048, "site_moments_μB": {"F2": 0.16}, "spin_polarisation_at_fermi_level_percent": -100, "whole_band_gap_of_the_insulating_spin_eV": 8.11, "list_of_orders": [{"order": "parallel spins", "energy_meV_per_magnetic_atom": 0}, {"order": "spins opposed in all of the F2–F2 pairs at 5.45 Å", "energy_meV_per_magnetic_atom": 0.6}, {"order": "no moments", "energy_meV_per_magnetic_atom": 14.9}]}, "ground_state": {"method": "r²SCAN", "program": "dft", "energy_above_hull_meV_per_atom": 66}, "notes_on_the_results": {"notes": ["By their coarse meshes of k-points, the list's energies can be several meV off.", "The polarisation is averaged over about 0.1 eV, and is negative since it favours the minority spin.", "The magnetic order is undecided, since the lowest states are too close to rank with confidence. One of them has opposed spins and no net moment, and the values are for another.", "This is the lowest state found from 13 collinear starts. The list's distances and energies, per magnetic atom, are from rougher runs with fewer k-points, on the structure relaxed from parallel spins. With the full k-points, and relaxed only where that promised a gain, the best other state lies 0.5 meV per magnetic atom higher. The atoms that count as magnetic here are 2/3 of the F.", "The ground state's Fermi level lies less than 0.1 eV below a gap of about 7.7 eV, with 1 hole between them for every 15 atoms. It is a half-metal, with its gap in the majority spin. The crystal's carriers and moments are those of holes in its anions' p bands. A functional without exact exchange spreads such holes too far, and so can a hybrid on the same symmetric structure. A real crystal would probably trap them, on single anions or in bonds between two, and not be a magnetic metal."]}}